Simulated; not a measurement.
{"formula": "C6H10Cu2N20", "space_group": "P2_1/c", "property": "electric field gradients and quadrupole couplings", "method": {"name": "r²SCAN+rVV10", "program": "dft", "known_error": "In our tests on 74 crystals, none a known magnet or with a U, 83 quadrupole couplings lay typically 10% from the measured ones, but small ones can be far off, and in four salts with nearly degenerate d orbitals Fe's Mössbauer splittings were mostly 1.6 to 3 times too large."}, "notes": ["The gradients are for atoms at rest. Vzz is the tensor's principal value of largest size. A coupling is the size of eQVzz/h, for the isotope's tabulated quadrupole moment Q (Stone, IAEA, INDC(NDS)-0833, 2021). A site's number counts its element's sites in the structure's order.", "The gradients are those of the magnetic state, whose order, uneven filling of the orbitals or slight distortion can give a site a gradient or an asymmetry that the structure's symmetry forbids. Where it makes a site's atoms differ, the largest is given. An NQR line leaves out the hyperfine field of that order, which would split it.", "Our tests had no ²H, and no ¹⁴N in a molecule. Where water or a CH₃, NH₃ or NH₄ group turns, a measured coupling is an average, and can be far smaller.", "The remaining notes are on the crystal's structure and ground state.", "r²SCAN makes azides too stable beside N₂. So an azide can seem stable though the real one would release energy by giving off N₂.", "Without a U, the gap in r²SCAN+rVV10 of a compound with moments on an open d shell can be several times too narrow.", "r²SCAN+rVV10 can choose the wrong magnetic order, or give one to a crystal that really has none."], "caution": "Some of these results are doubtful; see the notes after them.", "structure": {"cell": {"a": 11.931, "b": 6.164, "c": 10.721, "beta": 96.7}, "sites": [["Cu", "4e", 0.0522, 0.0441, 0.3756], ["C", "4e", 0.2238, 0.0904, 0.2029], ["C", "4e", 0.3969, 0.1421, 0.0964], ["C", "4e", 0.4758, 0.5338, 0.5599], ["N", "4e", 0.0163, 0.6679, 0.2886], ["N", "4e", 0.0657, 0.5415, 0.3594], ["N", "4e", 0.0953, 0.5648, 0.0512], ["N", "4e", 0.1134, 0.079, 0.9293], ["N", "4e", 0.1857, 0.5755, 0.1147], ["N", "4e", 0.2025, 0.0242, 0.3147], ["N", "4e", 0.2702, 0.5861, 0.1771], ["N", "4e", 0.3024, 0.5305, 0.8795], ["N", "4e", 0.3343, 0.0773, 0.1995], ["N", "4e", 0.3825, 0.0018, 0.3106], ["H", "4e", 0.1631, 0.1421, 0.1263], ["H", "4e", 0.3324, 0.1794, 0.0187], ["H", "4e", 0.4299, 0.6872, 0.5455], ["H", "4e", 0.4426, 0.2912, 0.124], ["H", "4e", 0.4559, 0.0574, 0.864]], "relaxed_in": "r²SCAN+rVV10", "starting_structure": "a measured one from the Crystallography Open Database"}, "values": {"sites": {"Cu": {"Vzz_1e21_V_per_m2": -9.34, "asymmetry": 0.26, "Vzz_axis": "at 89° to its shortest bond (to N)", "isotope": "63Cu", "quadrupole_coupling_size_MHz": 49.7, "highest_NQR_line_MHz": 25.1}, "C1": {"Vzz_1e21_V_per_m2": -2.69, "asymmetry": 0.48}, "C2": {"Vzz_1e21_V_per_m2": 4.3, "asymmetry": 0.17}, "C3": {"Vzz_1e21_V_per_m2": -0.98, "asymmetry": 0.95}, "N1": {"Vzz_1e21_V_per_m2": 5.61, "asymmetry": 0.71, "isotope": "14N", "quadrupole_coupling_size_MHz": 2.77, "highest_NQR_line_MHz": 2.57}, "N2": {"Vzz_1e21_V_per_m2": -0.85, "asymmetry": 0.23, "isotope": "14N", "quadrupole_coupling_size_MHz": 0.421, "highest_NQR_line_MHz": 0.34}, "N3": {"Vzz_1e21_V_per_m2": 7.06, "asymmetry": 0.46, "isotope": "14N", "quadrupole_coupling_size_MHz": 3.49, "highest_NQR_line_MHz": 3.02}, "N4": {"Vzz_1e21_V_per_m2": -3.3, "asymmetry": 0.28, "isotope": "14N", "quadrupole_coupling_size_MHz": 1.63, "highest_NQR_line_MHz": 1.34}, "N5": {"Vzz_1e21_V_per_m2": -0.71, "asymmetry": 0.15, "isotope": "14N", "quadrupole_coupling_size_MHz": 0.35, "highest_NQR_line_MHz": 0.275}, "N6": {"Vzz_1e21_V_per_m2": -5.72, "asymmetry": 0.93, "isotope": "14N", "quadrupole_coupling_size_MHz": 2.83, "highest_NQR_line_MHz": 2.78}, "N7": {"Vzz_1e21_V_per_m2": 3.01, "asymmetry": 0.95, "isotope": "14N", "quadrupole_coupling_size_MHz": 1.49, "highest_NQR_line_MHz": 1.47}, "N8": {"Vzz_1e21_V_per_m2": -9.52, "asymmetry": 0.48, "isotope": "14N", "quadrupole_coupling_size_MHz": 4.7, "highest_NQR_line_MHz": 4.09}, "N9": {"Vzz_1e21_V_per_m2": -4.5, "asymmetry": 0.93, "isotope": "14N", "quadrupole_coupling_size_MHz": 2.22, "highest_NQR_line_MHz": 2.18}, "N10": {"Vzz_1e21_V_per_m2": -8.99, "asymmetry": 0.67, "isotope": "14N", "quadrupole_coupling_size_MHz": 4.44, "highest_NQR_line_MHz": 4.08}, "H1": {"Vzz_1e21_V_per_m2": 2.74, "asymmetry": 0.07, "isotope": "2H", "quadrupole_coupling_size_MHz": 0.189, "highest_NQR_line_MHz": 0.145}, "H2": {"Vzz_1e21_V_per_m2": 2.66, "asymmetry": 0.11, "isotope": "2H", "quadrupole_coupling_size_MHz": 0.184, "highest_NQR_line_MHz": 0.143}, "H3": {"Vzz_1e21_V_per_m2": 2.66, "asymmetry": 0.04, "isotope": "2H", "quadrupole_coupling_size_MHz": 0.184, "highest_NQR_line_MHz": 0.139}, "H4": {"Vzz_1e21_V_per_m2": 2.59, "asymmetry": 0.08, "isotope": "2H", "quadrupole_coupling_size_MHz": 0.179, "highest_NQR_line_MHz": 0.138}, "H5": {"Vzz_1e21_V_per_m2": 2.71, "asymmetry": 0.04, "isotope": "2H", "quadrupole_coupling_size_MHz": 0.187, "highest_NQR_line_MHz": 0.142}}}, "ground_state": {"method": "r²SCAN+rVV10", "program": "dft", "energy_above_hull_meV_per_atom": 403, "magnetic_order": "antiferromagnetic", "kind_of_order_is_decided_in_this_method": false}, "notes_on_the_results": {"notes": ["By Löwdin's projections, Cu's d orbitals hold 9.35 electrons, and dxy + dx²−y² − (dxz + dyz)/2 − dz² is −0.49, with z along the axis of Vzz. These counts move charge from anions to cations, so they compare only between sites with like neighbours, and to about 0.03 electron. A positive imbalance makes Vzz more positive, but uneven p orbitals, which aren't counted, often outweigh it.", "Where the asymmetry is near 1, Vzz's sign and axis say little.", "The remaining notes are on the crystal's structure and ground state.", "The magnetic order is undecided, since the lowest states are too close to rank with confidence.", "The gap depends on the order: in r²SCAN+rVV10 and on the same k-points, another state, with a net moment of 1.0 μB per formula unit, has a gap that is 0.11 eV narrower."]}, "run_times": {"this_property": ["r²SCAN+rVV10 single point with electric field gradients (76 atoms, 54 k-points, spin-polarised): 2.5 min on 16 vCPUs (AMD EPYC).", "r²SCAN+rVV10 single point (76 atoms, 54 k-points, spin-polarised): 3.5 min on 16 vCPUs (AMD EPYC).", "Together these used 96 vCPU-minutes."]}}